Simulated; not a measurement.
{"formula": "Sr2Ru3O8", "space_group": "C2/m", "property": "surface energy and band edges", "of": {"face": "(3 1 -1)", "termination": "O, with O at 0.14 Å and Ru at 0.42 Å beneath it as cut"}, "method": {"name": "r²SCAN on a slab, with HSE06 for the band edges that are marked so", "program": "dft", "known_error": "Magnets with a gap are untested, and on ten faces of other crystals ionisation energies were on average 0.8 eV too low in r²SCAN and 0.4 eV off in HSE06, and up to 1.7 and 1.1 too low."}, "notes": ["The slab was started in the crystal's magnetic order, and no other was tried at the face.", "The band edges are the crystal's own, and leave out the face's states in the gap.", "The moments are sizes, for each element's outermost atoms, however deep those lie. Each is within a sphere whose radius is about 0.4 of its atom's shortest bond, so a change in that bond at the face changes the value by that alone.", "The cut breaks 6.9 Ru–O (2.00 to 2.10 Å) and 6.9 Sr–O (2.44 to 2.61 Å) bonds per nm², for the two new faces together.", "The slab's atoms weren't shaken in DFT, so any distortion that orders the orbitals at the face may have been missed. In our tests with a U on six faces whose ions have a choice of orbitals, shaking lowered two surface energies, by 12 and 23%.", "The slab is bare and stoichiometric. A learned potential (PET-OMat) chose its cut and starting positions, from which r²SCAN relaxed it, with its middle held. A reconstruction may have been missed.", "The remaining notes are on the crystal's structure and ground state.", "r²SCAN can choose the wrong magnetic order, or give one to a crystal that really has none."], "caution": "The crystal's structure or ground state is in some doubt; see the notes after the results.", "structure": {"cell": {"a": 11.507, "b": 6.345, "c": 5.272, "beta": 110.9}, "sites": [["Sr", "4i", 0.2804, 0, 0.8296], ["Ru", "2a", 0, 0, 0], ["Ru", "4h", 0, 0.2569, 0.5], ["O", "4i", 0.0929, 0, 0.4059], ["O", "4i", 0.3993, 0, 0.529], ["O", "8j", 0.0982, 0.2154, 0.8869]], "relaxed_in": "r²SCAN", "starting_structure": "a calculated one, made by putting other elements into a structure from the Materials Project or the Crystallography Open Database and relaxing it with the learned potential PET-OMat", "slab": {"atoms": 156, "thickness_A": 18.6, "surface_cell": {"a": 10.54, "b": 11.12, "gamma": 80.8}}}, "values": {"surface_energy_J_per_m2": 0.93, "ionisation_energy_eV": 4.45, "electron_affinity_eV": 3.95, "ionisation_energy_hse06_eV": 5.54, "electron_affinity_hse06_eV": 3.65, "gap_at_face_eV": 0.39, "filled_surface_states_above_valence_top_eV": 0.11, "tensile_surface_stress_averaged_over_directions_N_per_m": 0.6, "outer_atoms_move_out_from_slab_middle_A": {"O": -0.13}, "moment_within_spheres_of_topmost_atoms_μB": {"Ru": 0.85}, "their_moment_within_spheres_in_the_crystal_μB": {"Ru": 1.04}}, "ground_state": {"method": "r²SCAN", "program": "dft", "energy_above_hull_meV_per_atom": 39, "magnetic_order": "antiferromagnetic"}, "notes_on_the_results": {"notes": ["The remaining notes are on the crystal's structure and ground state.", "Without a U, the gap in r²SCAN of a compound with moments on an open d shell can be several times too narrow.", "The ground state leaves out spin–orbit coupling, which is strong on Ru, and can change or remove the moments, and with them the order and any gap."]}, "run_times": {"this_property": ["The learned potential PET-OMat, first guess at the structure, which DFT may not use (26 atoms): 12 s on 4 vCPUs (AMD EPYC).", "The learned potential PET-OMat, screening and relaxations of candidate slabs, 4 runs: from 85 s (at most 96 atoms, 1 face) to 9.3 min (at most 200 atoms, 9 faces) on 16 vCPUs (AMD EPYC), summing to 17 min.", "r²SCAN relaxation in a fixed cell, 3 runs (spin-polarised, cell with vacuum): from 83 s (26 atoms, 20 k-points, 8 steps) to 6.0 min (104 atoms, 6 k-points, 15 steps) on 16 vCPUs (AMD EPYC), summing to 9.6 min.", "r²SCAN relaxation in a fixed cell (52 atoms, 10 k-points, spin-polarised, cell with vacuum, 6 steps): 5 s on one H100 GPU.", "r²SCAN single point, 5 runs (spin-polarised): from 35 s (26 atoms, 126 k-points) to 2.4 min (26 atoms, 99 k-points, cell with vacuum) on 16 vCPUs (AMD EPYC), summing to 8.3 min.", "r²SCAN single point (26 atoms, 99 k-points, spin-polarised): 1.8 min on 4 vCPUs (Intel Xeon 6975P-C).", "r²SCAN relaxation in a fixed cell, 3 runs (spin-polarised, cell with vacuum): from 2.1 min (78 atoms, 10 k-points, 5 steps) to 6.1 min (156 atoms, 6 k-points, 5 steps) on 16 vCPUs (AMD EPYC), summing to 12 min.", "r²SCAN single point, 6 runs (spin-polarised, cell with vacuum): from 39 s (26 atoms, 16 k-points) to 6.1 min (52 atoms, 99 k-points) on 16 vCPUs (AMD EPYC), summing to 15 min.", "r²SCAN single point with band energies, 5 runs (spin-polarised): from 11 s (26 atoms, 24 k-points, bands at 1 k-point) to 7.7 min (156 atoms, 9 k-points, bands at 14 k-points, cell with vacuum) on 16 vCPUs (AMD EPYC), summing to 18 min.", "HSE06 single point with band energies (26 atoms, 24 k-points, bands at 6 k-points, spin-polarised): 83 s on 16 vCPUs (AMD EPYC).", "HSE06 single point, 3 runs (spin-polarised, cell with vacuum): from 3.2 min (26 atoms, 16 k-points) to 17 min (104 atoms, 4 k-points) on 16 vCPUs (AMD EPYC), summing to 29 min.", "Together these used 30 vCPU-hours and 5 s of an H100.", "These runs were for 3 cuts of its faces together."]}}